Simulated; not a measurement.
{"what": "the Na 1s and O 1s XPS lines at a defect", "defect": "interstitial Na", "place": "2.9 Å into the amorphous SiO₂ from interface 2, Si₃N₄ under SiO₂", "stack": "SiO₂ on Si₃N₄", "model": "The clean cell has 264 atoms and is 11.3 × 11.3 Å in the plane. It repeats 14 Å of amorphous Si₃N₄ and 12 Å of amorphous SiO₂, with no vacuum. The two glasses are one small, fully bonded network, of about 2.8 g/cm³ in the nitride and 2.3 in the oxide. 7% of the nitride's atoms are H, which its band edges and permittivity leave out. The cell is one of 48 networks that were annealed by switching bonds under a model of springs, with 11 H atoms on chosen sorts of site. The learned potential PET-MAD relaxed the lowest, and r²SCAN chose among eight for a low energy, a clean gap and a usual density. The cell was aged until 47 anneals and pushes with PET-MAD proposed nothing that r²SCAN put 0.01 eV lower. r²SCAN then relaxed its atoms and its period. A real interface has many local structures, and this is only one.", "method": "XPS binding energies by ΔSCF in VASP 6.6.1, with plane waves to 420 eV and PAW potentials, in the screened hybrid HSE06, the meta-GGA r²SCAN and the GGA PBEsol, each self-consistent. A binding energy is the total energy with one core electron taken from one atom, less the ground state's, with the atoms held. The valence electrons relax about the hole. The hole is spherical and has no spin, and the other core electrons are frozen, so there are no multiplets, spin–orbit splittings, satellites or widths. The structures were relaxed beforehand in our DFT code's HSE06. The runs have the one k-point (¼, ¼, ¼). The electron leaves the cell, and the hole's periodic images are removed by this study's own solution of Komsa and Pasquarello's model, with the layers' calculated optical permittivities. That leaves a lone hole at its nearest interface, with the thick layer on each side going on for ever, and with any layer of under 8.5 Å between them as it is. No layer has free carriers. The defect has the lowest form that a search found near its site, from starts that were built by rule or proposed by learned potentials. It's named as it was built, and its bonds show what it became. Only a few of the added and near atoms have a hole. Most near ones were picked for a bond to an added atom or for the largest change of their potential in our DFT code, so they aren't typical. Each charge has the spin that a search for lower electronic states found in our DFT code, and keeps it with the hole. Of the charges that stayed at the defect, those given are up to three that HSE06 has lowest as the Fermi level crosses the gap of amorphous Si₃N₄, with the one at its top, and the neutral one of a bare O vacancy. None under −4 was tried, and those over +4 only for some impurities and added protons. The defect's own images are removed by that model too, with static permittivities, and its cell is lined up with the clean stack at the far atoms. The PAW files are H, N, Na_pv, O and Si_GW. VASP's warning from BRMIX comes once, as a charged cell's run starts from neutral atoms' densities, and is harmless there. Where mixing didn't settle, a run went on by direct minimisation, and any error from FEXCP is that first try's.", "known_errors": "Against measurements, this study's HSE06 values (r²SCAN's at metals) were off on average by 0.32 eV (28.4%) in 55 shifts of atoms at interfaces or defects (with the right sign in 50 of the 51 of 0.3 eV or more), 0.33 eV (12.1%) in 16 shifts between layers (with the right sign in 16 of the 16 of 0.3 eV or more) and 0.42 eV (42% of a typical shift of 1 eV) in 38 lines counted from another element's or from a metal's Fermi level. Our marks are 25% with nine right signs in ten for each of the first two groups, and 0.5 eV for the third. By those, the first misses. Without GeO₂'s values, whose miss led us to change Ge's PAW file, the first group was 0.29 eV (26.6%) off, and the first misses. 49 more measured values have no calculated one. A measured peak's assignment to a bonding is itself often inferred, and some were measured on another shell, as Ga's and Ge's 3d. Of the shifts in the first two groups, O's 12 were 0.50 eV (32.1%) off. As a test of the frozen core, HSE06's shifts between gas molecules were set against all-electron ΔSCF in PySCF: Na 1s wasn't tested; O 1s was, on average over 15 shifts, 0.02 eV (1%) off. In r²SCAN, a cell of twice the area moved six shifts in three clean stacks by up to 0.04 eV (4% of a shift of 1 eV), and a 4 × 4 mesh of k-points by up to 0.01. A shift between two layers includes this model's interface dipole. Its error can only be judged from the band offsets, which have the functional's own error too. In our DFT code's HSE06 its barrier for holes from amorphous Si₃N₄ into amorphous SiO₂, as a mean over its interfaces, is 0.28 eV (11%) under one laboratory's measurement. Over this study's defects the size checks average 0.02, 0.03 and 0.07 eV at charges 0, ±1 and ±2 (about 9, 3 and 6% of the initial-state changes), though far-reaching forms have none. At ±3 and ±4, where few have one, the correction for the defect's images averages 0.4 eV (25%). No higher charge has one, so those are the least sure. ", "conventions": "A shift is positive where the binding energy is higher, and counts from a layer's mean line in the clean stack: O 1s from that of the amorphous SiO₂. A mean line is that of the layer's regular inner atoms, with their mean initial state and the mean screening of up to three of them. A shift's initial-state part is that of the core's Kohn–Sham level in the ground state, and its final-state part is the rest, which comes from how the hole is screened. Each binding energy is calculated as a difference from the same line in a gas, and put on an absolute scale by the measured O 1s at 539.9 eV in H₂O (as given in Huang, J. Chem. Theory Comput., 20, 7990, 2024). A shift uses no measured value. The valence edge of amorphous Si₃N₄ is its bulk's, at the layer's middle in the clean stack, in each functional's own bands, and a crystal's includes spin–orbit coupling. Its distance from this cell's last filled level is our DFT code's, with r²SCAN's for PBEsol. A measurement from the Fermi level is higher by that level's height over the edge. An IAO charge is an atom's charge in our DFT code's intrinsic atomic orbitals, in HSE06, without the hole. Atoms keep their numbers in the clean stack. A depth counts from the plane that divides two layers, which an interface's own atoms can lie on either side of. Both interfaces are Si₃N₄ under SiO₂. Added atoms follow the last. A change is an atom's binding energy with the defect, less its own in the clean stack. Places in Å count from the defect's centre, with z across the layers. A size check is what a cell of twice the area, relaxed again, would add to a line's initial-state part, going by the potential at that atom in our DFT code's HSE06. The values don't include it.", "mean_lines_of_the_clean_stack": [{"line": "O 1s", "layer": "amorphous SiO₂", "inner_atoms": 36, "of_which_a_hole_counts_in_the_mean": 3, "shift_eV": "the zero", "O 1s binding energy from the valence edge of amorphous Si₃N₄, eV": {"HSE06": 530.97, "r²SCAN": 531.64, "PBEsol": 531.89}, "standard_deviation_of_their_initial_state_shifts_in_PBEsol_eV": 0.14, "slope_of_the_layer's_initial_state_shifts_along_z_in_PBEsol_eV_per_nm": 0.02, "part of the line that is screening by the other layers, in the continuum model, eV": -0.1}], "the_same_atoms_in_the_clean_stack": [{"atom": "O206", "place": "4.4 Å into the amorphous SiO₂ from interface 2", "bonds_angstrom": {"Si145": 1.634, "Si189": 1.642}, "bond_angles_degrees": [128], "iao_charge": -0.92, "O 1s shift, eV": {"HSE06": -0.18, "r²SCAN": -0.18, "PBEsol": -0.19}, "parts_of_PBEsol's_shift_eV": {"initial_state": -0.02, "final_state": -0.17}}, {"atom": "O218", "place": "4.1 Å into the amorphous SiO₂ from interface 2", "bonds_angstrom": {"Si116": 1.648, "Si187": 1.653}, "bond_angles_degrees": [144], "iao_charge": -0.9, "O 1s shift, eV": {"HSE06": 0.05, "r²SCAN": 0.04, "PBEsol": 0.03}, "parts_of_PBEsol's_shift_eV": {"initial_state": 0.21, "final_state": -0.18}}], "with_the_defect": [{"charge": "+1", "net_spin_moment_mu_B": 0, "Fermi levels at which our DFT code's HSE06 has it lowest of the charges that stayed at the defect, in eV over the valence edge of amorphous Si₃N₄ where that layer comes nearest, in a gap of 4.44 eV": [0.0, 4.44], "place": "2.9 Å into the amorphous SiO₂ from interface 2", "new_bonds_angstrom": {"O206–Na265": 2.37, "O216–Na265": 2.54, "O218–Na265": 2.56, "O228–Na265": 2.66, "O237–Na265": 2.73, "O240–Na265": 2.64}, "atoms_with_a_hole": [{"atom": "Na265", "which": "added", "place": "2.9 Å into the amorphous SiO₂ from interface 2", "bonds_angstrom": {"O206": 2.372, "O216": 2.538, "O218": 2.56, "O240": 2.635, "O228": 2.657, "O237": 2.727}, "iao_charge": 0.84, "Na 1s binding energy from the valence edge of amorphous Si₃N₄, less that of gaseous NaCl from the vacuum, eV": {"HSE06": -7.88, "r²SCAN": -7.35, "PBEsol": -7.27}, "size_check_eV": 0.0}, {"atom": "O206", "which": "bonded to the added Na", "place": "4.3 Å into the amorphous SiO₂ from interface 2", "bonds_angstrom": {"Si145": 1.665, "Si189": 1.667, "Na265": 2.372}, "bond_angles_degrees": [101, 126, 129], "iao_charge": -0.95, "O 1s shift, eV": {"HSE06": 0.92, "r²SCAN": 0.91, "PBEsol": 0.84}, "parts_of_PBEsol's_shift_eV": {"initial_state": 1.11, "final_state": -0.27}, "change_eV": {"HSE06": 1.1, "r²SCAN": 1.09, "PBEsol": 1.04}, "parts_of_PBEsol's_change_eV": {"initial_state": 1.13, "final_state": -0.09}, "size_check_eV": 0.01}, {"atom": "O218", "which": "bonded to the added Na", "place": "4.1 Å into the amorphous SiO₂ from interface 2", "bonds_angstrom": {"Si116": 1.67, "Si187": 1.677, "Na265": 2.56}, "bond_angles_degrees": [96, 103, 142], "iao_charge": -0.93, "O 1s shift, eV": {"HSE06": 1.1, "r²SCAN": 1.09, "PBEsol": 1.02}, "parts_of_PBEsol's_shift_eV": {"initial_state": 1.31, "final_state": -0.29}, "change_eV": {"HSE06": 1.06, "r²SCAN": 1.05, "PBEsol": 0.99}, "parts_of_PBEsol's_change_eV": {"initial_state": 1.1, "final_state": -0.11}, "size_check_eV": -0.01}], "near_atoms_angstrom": {"Na265": [0.0, 0.0, 0.0], "O206": [0.03, 1.86, -1.46], "O216": [-2.4, -0.34, 0.74], "O218": [0.14, -2.25, -1.21], "O240": [2.04, -0.42, -1.61], "O228": [1.99, 1.25, 1.24], "O237": [-0.41, 2.52, 0.95], "O215": [-1.18, -2.47, 1.12], "Si189": [0.28, 3.12, -0.39], "Si116": [1.53, -1.92, -2.07], "Si130": [-2.22, -1.5, 1.91], "O231": [2.2, -2.22, 1.2], "Si187": [-0.49, -3.32, -0.08], "N29": [0.2, 1.04, 3.28], "Si149": [-0.59, 2.41, 2.57], "Si179": [1.83, 1.13, 2.86], "Si145": [-0.57, 2.0, -3.01]}, "PBEsol's initial-state changes of the near atoms' lines, with no hole, eV": {"O206 1s": 1.13, "O216 1s": 1.05, "O218 1s": 1.1, "O240 1s": 1.04, "O228 1s": 0.93, "O237 1s": 0.93, "O215 1s": 0.91, "Si189 2p": 0.89, "Si116 2p": 0.82, "Si130 2p": 0.8, "O231 1s": 0.68, "Si187 2p": 0.82, "N29 1s": 0.64, "Si149 2p": 0.62, "Si179 2p": 0.63, "Si145 2p": 0.77}}], "agreement_of_the_functionals_on_the_changes": {"margin": 0.1, "all methods": {"on_each_atom's_sign": {"agree": 2, "disagree": 0}, "on_each_pair's_order": {"agree": 0, "disagree": 0, "too_close_to_tell": 1}}, "r²SCAN against HSE06": {"on_each_atom's_sign": {"agree": 2, "disagree": 0}, "on_each_pair's_order": {"agree": 0, "disagree": 0, "too_close_to_tell": 1}, "mean_difference": -0.01, "mean_absolute_difference_as_percent_of_the_mean_size": 0.9, "mean_absolute_difference_in_changes_between_atoms_as_percent_of_their_mean_size": null}, "PBEsol against HSE06": {"on_each_atom's_sign": {"agree": 2, "disagree": 0}, "on_each_pair's_order": {"agree": 0, "disagree": 0, "too_close_to_tell": 1}, "mean_difference": -0.065, "mean_absolute_difference_as_percent_of_the_mean_size": 6.0, "mean_absolute_difference_in_changes_between_atoms_as_percent_of_their_mean_size": null}}, "median minutes for one hole on 32 CPUs, with each functional starting from the last one's orbitals": {"PBEsol": 3.6, "r²SCAN": 3.8, "HSE06": 16.2}, "run_times": ["single points of the ground state in VASP, in PBEsol, then r²SCAN, then HSE06, 2 runs (264 to 265 atoms): 1,738 to 3,114 s each on 32 vCPUs (Intel Xeon).", "single points with a core hole in VASP, in PBEsol, then r²SCAN, then HSE06, 8 runs (264 to 265 atoms): 1,149 to 2,043 s each on 32 vCPUs (AMD EPYC, Intel Xeon)."]}